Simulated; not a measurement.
{"formula": "C24H10N2Na2O18Zn4", "space_group": "C2/m", "property": "effective masses", "method": {"name": "r²SCAN+rVV10 without spin–orbit coupling or phonons, as the bare bands' conductivity masses, averaged over each edge's carriers at 300 K", "program": "The DFT code and BoltzTraP2 26.3.1"}, "notes": ["A carrier's mass is the harmonic mean over directions.", "The distance to the next band is the least at one k-point, among the states within 0.1 eV of the edge.", "A density-of-states mass gives the effective density of states at 300 K, and can lie under the conductivity mass where a band isn't parabolic.", "Values are capped at 50 mₑ. A heavier mass is only rough, and the interpolation's noise can make it far too light.", "Coordinates of k are in the reciprocal axes of the conventional cell.", "The remaining notes are on the crystal's structure and ground state.", "The gap in r²SCAN+rVV10 is typically 20 to 30% too narrow, by our tests."], "caution": "Some of these results are doubtful; see the notes after them.", "values": {"electron_mass_mₑ": 17, "electron_masses_by_direction_mₑ": {"at 14° from the normal to the bc plane": 7.4, "at 14° from c": 29, "along b": "over 50"}, "electron_density_of_states_mass_mₑ": 10, "effective_density_of_conduction_states_at_300_K_per_cm3": 8.3e+20, "conduction_bottom_at": "zone-boundary point k = (0.5, 0.5, 0)", "distance_to_the_next_conduction_band_eV": 0.24, "hole_mass_mₑ": 22, "hole_masses_by_direction_mₑ": {"along b": 14, "at 8° from [101]": 23, "at 10° from [10−1]": 45}, "hole_density_of_states_mass_mₑ": 13, "effective_density_of_valence_states_at_300_K_per_cm3": 1.1e+21, "valence_top_at": "zone-boundary point k = (0, 1, 0)", "distance_to_the_next_valence_band_eV": 0.0}, "structure": {"cell": {"a": 10.172, "b": 17.894, "c": 7.461, "beta": 107.74}, "sites": [["Na", "4g", 0, 0.2477, 0], ["Zn", "8j", 0.1621, 0.276, 0.649], ["C", "4i", 0.298, 0, 0.0329], ["C", "4i", 0.3312, 0, 0.6782], ["C", "8j", 0.0176, 0.0388, 0.3555], ["C", "8j", 0.1794, 0.4322, 0.2357], ["C", "8j", 0.1881, 0.3615, 0.3423], ["C", "8j", 0.1965, 0.4324, 0.0563], ["C", "8j", 0.2217, 0.3636, 0.9562], ["O", "4h", 0, 0.2277, 0.5], ["O", "8j", 0.1143, 0.3306, 0.8498], ["O", "8j", 0.1579, 0.1529, 0.0315], ["O", "8j", 0.1929, 0.3652, 0.5126], ["O", "8j", 0.1954, 0.3007, 0.2569], ["N", "4h", 0, 0.0769, 0.5], ["H", "4h", 0, 0.1724, 0.5], ["H", "4i", 0.2829, 0, 0.1709], ["H", "4i", 0.3423, 0, 0.5386], ["H", "8j", 0.0311, 0.071, 0.2388]], "relaxed_in": "r²SCAN+rVV10", "starting_structure": "a measured one from the Crystallography Open Database"}, "ground_state": {"method": "r²SCAN+rVV10", "program": "dft", "energy_above_hull_meV_per_atom": 176, "magnetic_order": "none"}, "notes_on_the_results": {"notes": ["Electrons, whose edge lies at the zone-boundary point k = (0.5, 0.5, 0): 7.44 mₑ at 14° from the normal to the bc plane, 28.7 at 14° from c and 330 along b, with a harmonic mean of 17.4. Their density-of-states mass, with all bands and valleys, is 10.3 mₑ. At the edge's own wavevector, the next band lies 0.34 eV higher. Among the states within 0.1 eV of the edge, that vertical distance falls to about 0.24 eV."], "on_the_method": {"known_error": "We have no test on bands as narrow as its electrons' and holes', whose masses depend strongly on the functional, and whose real carriers often hop as small polarons."}}, "run_times": {"this_property": ["r²SCAN+rVV10 single point with band energies, 5 runs (60 atoms, 20 k-points): from 10 s (bands at 1 k-point) to 73 s (bands at 320 k-points) on 16 vCPUs (AMD EPYC), summing to 3.9 min.", "BoltzTraP2, band interpolation and Boltzmann transport (60 atoms, 10 bands, 154 irreducible k-points): 4 s on 4 vCPUs (AMD EPYC).", "Together these used 62 vCPU-minutes."]}}